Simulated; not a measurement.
{"formula": "CH7CuN9", "space_group": "C2/c", "property": "magnetic ground state among collinear orders", "method": {"name": "r²SCAN+rVV10", "program": "dft", "known_error": "On insulators without a U in our tests, it told rightly whether a magnet has a net moment or is an antiferromagnet in 124 of 135, missed measured ordered moments by 0.4 μB on average, and gave an order to 9 of 22 that really have none. Its competing phases and elements may have used one too. Put on one zero, their energies agreed within 0.13 meV per atom in nine of ten, but about one magnetic run in fifty ended in another state."}, "notes": ["The moments are spins alone, and a site's is that within a sphere whose radius is about 0.4 of its atom's shortest bond.", "A label such as N3 counts that element's sites, in the structure's order.", "r²SCAN makes azides too stable beside N₂. So an azide can seem stable though the real one would release energy by giving off N₂.", "Without a U, the gap in r²SCAN+rVV10 of a compound with moments on an open d shell can be several times too narrow."], "caution": "Some of these results are doubtful; see the notes after them.", "values": {"magnetic_order": "antiferromagnetic", "kind_of_order_is_decided_in_this_method": true, "net_moment_μB_per_formula_unit": 0.0, "site_moments_μB": {"Cu": [0.67, -0.67], "N3": [0.05, -0.05], "N5": [0.03, -0.03]}, "list_of_orders": [{"order": "spins opposed in all of the Cu–Cu pairs at 5.66 Å, all at 6.02 Å, half at 6.08 Å and half at 6.45 Å", "energy_meV_per_magnetic_atom": -3.5}, {"order": "the ground state's order (spins opposed in none of the Cu–Cu pairs at 5.66 Å, all at 6.02 Å, all at 6.08 Å and none at 6.45 Å)", "energy_meV_per_magnetic_atom": -3.5}, {"order": "spins opposed in none of the Cu–Cu pairs at 5.66 Å, all at 6.02 Å, none at 6.08 Å and all at 6.45 Å", "energy_meV_per_magnetic_atom": -3.3}, {"order": "spins opposed in none of the Cu–Cu pairs at 5.66 Å, half at 6.02 Å, half at 6.08 Å and none at 6.45 Å", "energy_meV_per_magnetic_atom": -1.8}, {"order": "parallel spins", "energy_meV_per_magnetic_atom": 0}]}, "structure": {"cell": {"a": 11.586, "b": 5.663, "c": 10.769, "beta": 114.98}, "sites": [["Cu", "4c", 0.25, 0.25, 0], ["C", "4e", 0, 0.7717, 0.25], ["N", "4a", 0, 0, 0], ["N", "8f", 0.0544, 0.4125, 0.3036], ["N", "8f", 0.0913, 0.3629, 0.8392], ["N", "8f", 0.1111, -0.0008, 0.0646], ["N", "8f", 0.2379, 0.4847, 0.6167], ["H", "4e", 0, 0.9619, 0.25], ["H", "8f", 0.1535, 0.3965, 0.5765], ["H", "8f", 0.1949, 0.1415, 0.3715], ["H", "8f", 0.2548, 0.463, 0.2135]], "relaxed_in": "r²SCAN+rVV10", "starting_structure": "a measured one from the Crystallography Open Database"}, "ground_state": {"method": "r²SCAN+rVV10", "program": "dft", "energy_above_hull_meV_per_atom": 209}, "notes_on_the_results": {"notes": ["By their coarse meshes of k-points, the list's energies can be several meV off.", "Spins are parallel out to 5.66 Å, and opposed in all of the Cu–Cu pairs at 6.02 Å and in all at 6.08 Å. The spins form alternating (001) layers, 4.9 Å apart.", "This is the lowest state found from ten collinear starts. The list's distances and energies, per Cu, are from rougher runs with fewer k-points, on the structure relaxed from parallel spins. With the full k-points, and relaxed only where that promised a gain, this state lies 3.5 meV per Cu below parallel spins. Relaxing this order promised next to no gain, so its structure is the one to which the parallel start relaxed. The list leaves out further states, from −1.7 up."]}}